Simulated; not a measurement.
{"formula": "K4SiSe4", "space_group": "P4_2/nmc", "property": "effective masses", "method": {"name": "r²SCAN+rVV10 without spin–orbit coupling or phonons, as the bare bands' conductivity masses, averaged over each edge's carriers at 300 K", "program": "The DFT code and BoltzTraP2 26.3.1", "known_error": "We have no test on bands as narrow as its holes', whose masses depend strongly on the functional, and whose real carriers often hop as small polarons, while in our tests the electrons' masses of 12 semiconductors were 8% off HSE06's."}, "notes": ["A carrier's mass is the harmonic mean over directions.", "The distance to the next band is the least at one k-point, among the states within 0.1 eV of the edge.", "The remaining notes are on the crystal's structure and ground state.", "The gap in r²SCAN+rVV10 is typically 20 to 30% too narrow, by our tests."], "caution": "The crystal's structure or ground state is in some doubt; see the notes after the results.", "structure": {"origin_choice": 2, "cell": {"a": 9.059, "c": 6.869}, "sites": [["K", "8g", 0.25, 0.0232, 0.589], ["Si", "2a", 0.75, 0.25, 0.75], ["Se", "8g", 0.25, 0.5397, 0.0659]], "relaxed_in": "r²SCAN+rVV10", "starting_structure": "a calculated one from the Alexandria database"}, "values": {"electron_mass_mₑ": 0.38, "electron_masses_by_direction_mₑ": {"in the ab plane": 0.34, "along c": 0.46}, "electron_density_of_states_mass_mₑ": 0.36, "effective_density_of_conduction_states_at_300_K_per_cm3": 5.5e+18, "conduction_bottom_at": "Γ", "distance_to_the_next_conduction_band_eV": 0.2, "hole_mass_mₑ": 5.4, "hole_masses_by_direction_mₑ": {"in the ab plane": 4.2, "along c": 13}, "hole_density_of_states_mass_mₑ": 5.3, "effective_density_of_valence_states_at_300_K_per_cm3": 3e+20, "valence_top_at": "Γ", "distance_to_the_next_valence_band_eV": 0.0}, "ground_state": {"method": "r²SCAN+rVV10", "program": "dft", "energy_above_hull_meV_per_atom": 20, "magnetic_order": "none"}, "notes_on_the_results": {"notes": ["The remaining notes are on the crystal's structure and ground state.", "The crystal lies 20 meV per atom above another structure of this formula, one built by analogy with a form of Cs₄SiSe₄, in space group P-43n."]}, "run_times": {"this_property": ["r²SCAN+rVV10 single point with band energies, 6 runs (18 atoms, 16 k-points): from 9 s (bands at 18 k-points) to 42 s (bands at 320 k-points) on 16 vCPUs, summing to 2.5 min.", "BoltzTraP2, band interpolation and Boltzmann transport (18 atoms, 8 bands, 207 irreducible k-points): 5 s on 4 vCPUs (AMD EPYC).", "Together these used 41 vCPU-minutes."]}}